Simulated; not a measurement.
{"material": "amorphous SiO₂/largely crystalline HfO₂ with an oxide layer of 50% Ba and 50% In", "family": "dipole layers between amorphous silica and largely crystalline hafnia", "design": {"dopant": "In", "codopant": "Ba", "share": 50}, "added_cations_1e14_per_cm2": {"Ba": 3.63, "In": 3.63}, "method": "Learned potentials made this structure. NEP89 quenched the two films, and PET-MAD relaxed them, and then, with every mass set to 25 u, melted the middle of the stack at 5000 K, held it at 3200 K for 4.5 ps, cooled it to 1400 K in 9 ps and then to 100 K, and relaxed it. r²SCAN at 500 eV (PAW, Γ point, dipole correction) then relaxed it for up to 12 steps, towards 0.12 eV/Å. Atoms tagged 0 stayed where the potentials put them, and those tagged 2 moved as one body. The undoped stacks' and crystalline oxides' values were calculated beforehand in the DFT code, with the same PAW files. A threshold shift is the vacuum step of a blank, which is the same stack with a layer of HfO₂, less this stack's.", "check_against_measurements": "This method missed its check: for six elements, differences between mean shifts were 0.32 V off, where 0.25 was allowed and predicting no change gives 0.44. That supports a large change's direction, and not its size. The other quantities are unchecked. No measured shift was compared for Ba. No measured shift was compared for In.", "limits": "There is no silicon channel, gate metal or fixed charge, and the layer was put at the interface by hand. The potentials have no explicit long-range electrostatics. PET-MAD's energies favour large dipoles more than r²SCAN's do, so it probably exaggerates differences between layers. The slab's free faces can set its gap. The melt's height is fixed by an assumed volume for each oxide, which the added thickness mostly repeats.", "note": "This is one small glass. Its step scatters from glass to glass by 0.6 to 1.2 V, depending on the layer, so only the mean of many is a prediction. A state's shares are as the DFT code divides it among the atoms, and another division would give other shares.", "zero_of_the_shifts": "The blank only adds HfO₂ to HfO₂, which should shift nothing, yet its vacuum step lies 0.26 ± 0.05 V from that of the stack with no layer, for an unknown cause. So the zero of these shifts is unsure by about that much, and those from the blank were mostly more negative than the measured ones.", "threshold_shift_of_all_cells_V": {"mean": -0.942, "standard_error": 0.076, "cells": 127, "mean_from_the_stack_with_no_layer": -0.672}, "r2SCAN": {"vacuum_step_hafnia_less_silica_eV": 0.079, "slab_gap_eV": 3.542, "highest_filled_state_shares": {"O": 0.96, "Si": 0.0, "Hf": 0.04, "Ba": 0.0, "In": 0.0}, "lowest_empty_state_shares": {"O": 0.61, "Si": 0.03, "Hf": 0.06, "Ba": 0.05, "In": 0.25}, "threshold_shift_V": -1.461, "largest_force_left_eV_per_angstrom": 0.083, "dopants": {"Ba": {"effective_coordination_number": 4.59, "oxygen_bond_angstrom": 2.647, "share_of_its_oxygens_on_Si": 0.53, "share_of_its_oxygens_on_Hf": 0.47}, "In": {"effective_coordination_number": 5.0, "oxygen_bond_angstrom": 2.117, "share_of_its_oxygens_on_Si": 0.19, "share_of_its_oxygens_on_Hf": 0.75}}, "Si_O_Si_bridges": 45, "oxygens_on_one_Si": 7, "O_O_bonds": 0}, "structure_from_the_learned_potentials": {"cell_angstrom": [10.5, 10.5, 29.0], "elements": "O O O O O O O O Si O Si O O O Si O Si O O Si O Si O O Si Si Si O O O Si O O O Si O Si O O O Si O O O O O O O O Si Si Si Si O Si O O O O Si O O Si O Si O Si O O O Si Si Hf O O Hf Hf O O O O Hf O O O O O Hf O Hf O O O O Hf O O Hf O Hf O Hf O O O O O O Hf O O O O Hf Hf Hf O Hf O O Hf O O O Hf O Hf O O O Hf Hf O O Hf O Hf O O O Hf O Hf O O Ba O O O In In O O Ba O In O Ba O O Ba In", "tags": "001010101101101100101000000111100101010101101000101000101111001110101011212122221212212111121121211212122211222212112122112122122122112111121211111111111111111111", "positions_angstrom": [[5.346, 7.885, 5.449], [6.791, 5.822, 5.85], [8.434, 10.457, 10.294], [0.037, 2.566, 6.665], [5.849, 5.581, 12.188], [3.437, 4.273, 8.084], [8.533, 4.881, 12.062], [1.665, 0.792, 5.697], [5.427, 2.011, 10.663], [6.718, 8.686, 9.39], [1.586, 2.216, 6.459], [7.32, 5.24, 9.874], [10.418, 8.591, 11.332], [2.336, 8.826, 7.195], [7.158, 10.268, 9.307], [1.82, 3.231, 10.053], [7.77, 0.373, 6.298], [4.191, 5.452, 5.825], [6.669, 3.615, 13.469], [1.474, 7.513, 7.672], [3.478, 10.05, 12.918], [8.383, 5.905, 6.119], [7.542, 0.557, 7.893], [5.347, 9.317, 7.645], [9.937, 8.491, 5.909], [5.214, 8.133, 8.76], [2.143, 9.734, 5.834], [0.366, 3.679, 12.121], [9.227, 7.859, 13.753], [4.222, 2.51, 9.701], [2.534, 8.741, 13.219], [5.153, 6.782, 7.845], [8.458, 3.424, 7.984], [3.625, 1.791, 14.43], [2.932, 2.97, 8.899], [4.804, 1.618, 12.097], [5.375, 6.476, 6.248], [6.011, 0.7, 9.983], [8.534, 5.994, 7.744], [2.358, 7.821, 11.841], [9.028, 3.075, 6.486], [9.442, 0.589, 19.57], [9.846, 4.638, 9.78], [8.937, 9.77, 5.998], [0.528, 6.099, 11.502], [9.098, 7.178, 5.372], [3.725, 9.862, 5.393], [1.899, 6.135, 6.892], [8.093, 1.864, 12.183], [8.52, 4.809, 8.854], [10.075, 8.902, 12.959], [2.922, 4.879, 6.653], [5.168, 9.394, 6.017], [10.449, 7.977, 7.363], [9.073, 0.759, 11.52], [0.84, 8.941, 5.13], [4.161, 7.994, 9.885], [10.444, 1.421, 10.903], [1.055, 9.243, 13.612], [1.082, 2.474, 11.304], [6.382, 10.398, 5.584], [2.355, 1.893, 7.845], [1.031, 7.527, 10.905], [6.365, 3.282, 10.866], [7.755, 2.445, 13.68], [8.192, 1.866, 5.79], [3.532, 1.17, 12.954], [2.261, 3.598, 5.861], [1.463, 7.312, 9.331], [8.988, 4.465, 5.634], [10.002, 4.86, 11.38], [6.986, 4.695, 11.44], [4.068, 2.261, 23.445], [7.128, 1.396, 14.795], [2.779, 4.014, 23.815], [5.757, 7.365, 18.378], [1.402, 4.013, 22.345], [0.28, 9.263, 22.048], [8.06, 5.756, 21.854], [8.055, 9.258, 21.854], [7.244, 2.268, 17.913], [4.065, 9.261, 23.446], [10.111, 3.707, 16.757], [5.533, 5.762, 22.047], [5.219, 7.511, 23.866], [9.779, 9.103, 18.115], [2.806, 9.261, 21.862], [3.045, 6.857, 16.103], [1.937, 5.674, 18.165], [5.58, 5.075, 14.451], [9.096, 2.972, 14.423], [8.024, 7.51, 23.806], [9.456, 7.533, 20.023], [6.917, 9.076, 18.176], [1.402, 7.514, 22.347], [7.085, 5.796, 18.121], [2.774, 0.511, 23.817], [2.992, 9.278, 19.829], [1.547, 2.287, 18.237], [4.07, 5.761, 23.443], [9.82, 5.933, 18.17], [6.654, 4.013, 22.34], [4.131, 0.403, 19.644], [10.465, 7.514, 23.87], [5.221, 4.012, 23.868], [2.776, 7.514, 23.818], [1.666, 0.508, 20.207], [1.735, 4.041, 20.208], [9.313, 9.261, 23.438], [2.81, 5.765, 21.862], [0.283, 2.264, 22.049], [5.529, 9.264, 22.05], [3.646, 5.309, 14.976], [9.315, 2.262, 23.438], [5.702, 4.041, 18.389], [0.469, 0.341, 18.316], [5.216, 0.513, 23.87], [3.048, 2.247, 19.65], [8.023, 0.514, 23.803], [10.463, 0.512, 23.867], [0.529, 7.548, 18.412], [6.918, 7.445, 20.195], [8.026, 4.015, 23.816], [6.878, 4.064, 20.118], [6.646, 0.513, 22.338], [8.057, 2.27, 21.855], [8.334, 9.219, 19.667], [0.286, 5.764, 22.054], [10.468, 4.011, 23.869], [4.231, 3.948, 19.938], [1.4, 0.513, 22.345], [9.315, 5.76, 23.441], [1.134, 7.294, 16.411], [5.264, 0.148, 16.488], [6.649, 7.513, 22.337], [4.512, 5.646, 18.116], [3.168, 5.7, 19.759], [6.936, 0.46, 20.194], [5.883, 3.934, 16.14], [2.808, 2.259, 21.863], [8.37, 5.804, 19.722], [5.53, 2.264, 22.049], [0.49, 4.189, 18.464], [4.228, 7.64, 19.712], [1.86, 9.309, 18.191], [6.056, 9.03, 14.816], [1.695, 7.479, 20.163], [4.532, 7.932, 16.855], [3.292, 7.939, 14.369], [8.639, 2.182, 16.365], [5.195, 2.024, 15.815], [2.148, 1.787, 12.306], [6.591, 6.543, 15.039], [3.843, 5.79, 10.666], [9.362, 10.355, 12.822], [8.228, 2.271, 19.813], [10.259, 0.926, 16.56], [1.14, 2.527, 15.066], [9.473, 3.968, 19.738], [4.485, 2.409, 17.994], [9.11, 6.074, 15.553], [5.817, 0.494, 18.409]]}, "structure_after_r2SCAN": {"cell_angstrom": [10.5, 10.5, 29.0], "elements": "O O O O O O O O Si O Si O O O Si O Si O O Si O Si O O Si Si Si O O O Si O O O Si O Si O O O Si O O O O O O O O Si Si Si Si O Si O O O O Si O O Si O Si O Si O O O Si Si Hf O O Hf Hf O O O O Hf O O O O O Hf O Hf O O O O Hf O O Hf O Hf O Hf O O O O O O Hf O O O O Hf Hf Hf O Hf O O Hf O O O Hf O Hf O O O Hf Hf O O Hf O Hf O O O Hf O Hf O O Ba O O O In In O O Ba O In O Ba O O Ba In", "tags": "001010101101101100101000000111100101010101101000101000101111001110101011212122221212212111121121211212122211222212112122112122122122112111121211111111111111111111", "positions_angstrom": [[5.346, 7.885, 5.449], [6.791, 5.822, 5.85], [8.59, 10.29, 10.154], [0.037, 2.566, 6.665], [5.977, 5.586, 12.24], [3.437, 4.273, 8.084], [8.668, 4.941, 12.033], [1.665, 0.792, 5.697], [5.455, 1.975, 10.566], [6.734, 8.645, 9.363], [1.586, 2.216, 6.459], [7.385, 5.204, 9.933], [10.451, 8.42, 11.329], [2.336, 8.826, 7.195], [7.226, 10.206, 9.278], [1.897, 3.311, 10.07], [7.77, 0.373, 6.298], [4.191, 5.452, 5.825], [6.94, 3.573, 13.091], [1.474, 7.513, 7.672], [3.515, 9.918, 12.637], [8.383, 5.905, 6.119], [7.542, 0.557, 7.893], [5.347, 9.317, 7.645], [9.937, 8.491, 5.909], [5.214, 8.133, 8.76], [2.143, 9.734, 5.834], [0.35, 3.514, 12.034], [9.166, 7.986, 13.74], [4.209, 2.338, 9.598], [2.64, 8.622, 13.108], [5.153, 6.782, 7.845], [8.458, 3.424, 7.984], [3.727, 1.495, 14.311], [2.932, 2.97, 8.899], [4.884, 1.572, 12.018], [5.375, 6.476, 6.248], [6.147, 0.664, 10.003], [8.534, 5.994, 7.744], [2.426, 7.684, 11.77], [9.028, 3.075, 6.486], [9.806, 0.159, 19.229], [9.901, 4.619, 9.705], [8.937, 9.77, 5.998], [0.688, 5.94, 11.473], [9.098, 7.178, 5.372], [3.725, 9.862, 5.393], [1.899, 6.135, 6.892], [8.314, 1.864, 11.814], [8.52, 4.809, 8.854], [10.161, 8.88, 12.921], [2.922, 4.879, 6.653], [5.168, 9.394, 6.017], [10.449, 7.977, 7.363], [9.285, 0.678, 11.283], [0.84, 8.941, 5.13], [4.181, 7.988, 9.896], [10.657, 1.299, 10.628], [1.162, 9.093, 13.564], [1.167, 2.398, 11.212], [6.382, 10.398, 5.584], [2.355, 1.893, 7.845], [1.09, 7.399, 10.88], [6.253, 3.337, 10.734], [7.962, 2.32, 13.356], [8.192, 1.866, 5.79], [3.614, 1.011, 12.795], [2.261, 3.598, 5.861], [1.486, 7.26, 9.299], [8.988, 4.465, 5.634], [10.088, 4.775, 11.307], [7.074, 4.58, 11.53], [4.446, 1.803, 23.074], [7.274, 1.206, 14.322], [3.157, 3.556, 23.444], [6.08, 6.918, 17.995], [1.78, 3.555, 21.974], [0.658, 8.805, 21.677], [8.438, 5.298, 21.483], [8.432, 8.8, 21.483], [7.519, 1.853, 17.59], [4.443, 8.803, 23.074], [10.302, 3.293, 16.524], [5.911, 5.304, 21.676], [5.597, 7.053, 23.495], [10.076, 8.683, 17.767], [3.184, 8.803, 21.491], [3.201, 6.656, 15.862], [2.278, 5.311, 17.789], [5.787, 4.901, 14.358], [9.255, 2.806, 14.181], [8.402, 7.052, 23.435], [9.815, 7.106, 19.687], [7.259, 8.615, 17.791], [1.78, 7.056, 21.976], [7.434, 5.314, 17.772], [3.152, 0.053, 23.445], [3.362, 8.807, 19.438], [1.857, 1.859, 17.844], [4.448, 5.303, 23.072], [10.15, 5.495, 17.866], [7.032, 3.555, 21.969], [4.486, -0.056, 19.237], [10.843, 7.056, 23.499], [5.599, 3.554, 23.496], [3.154, 7.056, 23.447], [2.034, 0.056, 19.808], [2.103, 3.597, 19.82], [9.691, 8.803, 23.066], [3.188, 5.307, 21.49], [0.661, 1.806, 21.678], [5.907, 8.806, 21.679], [3.861, 5.131, 14.735], [9.693, 1.804, 23.067], [6.045, 3.595, 18.077], [0.78, -0.093, 17.939], [5.594, 0.055, 23.498], [3.381, 1.792, 19.268], [8.401, 0.056, 23.432], [10.841, 0.054, 23.496], [0.812, 7.134, 18.136], [7.281, 6.997, 19.802], [8.404, 3.557, 23.444], [7.251, 3.61, 19.77], [7.024, 0.055, 21.966], [8.435, 1.812, 21.483], [8.655, 8.776, 19.309], [0.664, 5.306, 21.683], [10.846, 3.553, 23.498], [4.589, 3.489, 19.588], [1.778, 0.055, 21.974], [9.693, 5.302, 23.069], [1.253, 6.892, 16.054], [5.715, -0.248, 16.078], [7.027, 7.055, 21.966], [4.877, 5.202, 17.788], [3.537, 5.274, 19.397], [7.303, -0.004, 19.814], [6.162, 3.54, 15.8], [3.186, 1.801, 21.492], [8.7, 5.359, 19.376], [5.908, 1.806, 21.678], [0.823, 3.779, 18.152], [4.611, 7.166, 19.432], [2.161, 8.84, 17.823], [6.55, 8.73, 14.378], [2.062, 7.034, 19.811], [4.641, 7.657, 16.765], [3.473, 7.837, 14.204], [8.857, 1.804, 16.023], [5.404, 1.639, 15.529], [2.246, 1.712, 12.193], [6.764, 6.312, 15.129], [4.009, 5.727, 10.686], [9.615, 10.4, 12.658], [8.598, 1.83, 19.452], [10.455, 0.516, 16.217], [1.332, 2.226, 14.885], [9.841, 3.532, 19.438], [4.776, 1.981, 17.62], [9.367, 5.767, 15.339], [6.178, 0.011, 18.032]]}, "run_times": ["melt and quench of 2 cells with the learned potential PET-MAD, 64 runs (162 atoms): 2,210 to 11,181 s each on 4 vCPUs (AMD EPYC, Intel Xeon).", "r²SCAN relaxation, 127 runs (162 atoms): 112 to 1,257 s each on 16 vCPUs (AMD EPYC, Intel Xeon).", "HSE06 single point, 4 runs (162 atoms): 539 to 985 s each on 16 vCPUs (AMD EPYC, Intel Xeon)."]}